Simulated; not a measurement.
{"formula": "LiCdAs", "space_group": "F-43m", "property": "surface energy and band edges", "of": {"face": "(1 1 1)", "terminations": ["Cd, with As at 0.91 Å beneath it as cut", "Li, with As at 0.91 Å beneath it as cut"]}, "method": {"name": "r²SCAN on a slab", "program": "dft"}, "notes": ["The slab's two sides differ, so its energy and stress are their means, and any pair of numbers is in the order of the terminations.", "The slab is bare and stoichiometric. A learned potential (PET-OMat) chose its cut."], "caution": "Some of these results are doubtful; see the notes after them.", "structure": {"cell": {"a": 6.278}, "sites": [["Li", "4a", 0, 0, 0], ["Cd", "4b", 0.5, 0.5, 0.5], ["As", "4c", 0.25, 0.25, 0.25]], "relaxed_in": "r²SCAN", "starting_structure": "a calculated one from the Materials Project", "slab": {"atoms": 18, "thickness_A": 21.7, "surface_cell": {"a": 4.44, "b": 4.44, "gamma": 120.0}}}, "values": {"mean_surface_energy_J_per_m2": null, "ionisation_energy_eV": null, "electron_affinity_eV": null}, "ground_state": {"method": "r²SCAN", "program": "dft", "energy_above_hull_meV_per_atom": 0, "magnetic_order": "none"}, "notes_on_the_results": {"notes": ["As cut, the slab seems to have an electric field inside, from a polar cut or from charge that passes between its sides, and it wasn't relaxed. Another termination of this face needn't have one. Such a field tilts a slab's levels, and makes its energy depend on its thickness. So its figures are unreliable, and none is given as a value.", "The cut breaks 5.9 Cd–As (2.72 Å) and 5.9 Li–As (2.72 Å) bonds per nm², besides 17.6 Li–Cd (3.14 Å) contacts, for the two new faces together.", "The remaining notes are on the crystal's structure and ground state.", "Learned potentials relaxed some other structures of this formula and put them higher, and DFT didn't calculate them, so one may still be lower.", "In r²SCAN, a gap as narrow as this crystal's is often half the real one, or less."], "on_the_method": {"known_error": "None applies, since it gives no value."}}, "run_times": {"this_property": ["The learned potential PET-OMat, first guess at the structure, which DFT may not use (3 atoms): 9 s on 4 vCPUs (AMD EPYC).", "The learned potential PET-OMat, screening and relaxations of candidate slabs, 5 runs (at most 128 atoms): from 31 s (1 face) to 2.7 min (7 faces) on 16 vCPUs, summing to 5.9 min.", "r²SCAN single point, 12 runs: from 9 s (6 atoms, 275 k-points) to 57 s (3 atoms, 3,510 k-points) on 4 vCPUs (AMD EPYC), summing to 4.8 min.", "r²SCAN single point, 12 runs: from 16 s (18 atoms, 169 k-points, cell with vacuum) to 3.2 min (84 atoms, 49 k-points, cell with vacuum) on 16 vCPUs (AMD EPYC), summing to 12 min.", "r²SCAN relaxation in a fixed cell, 4 runs (cell with vacuum): from 23 s (21 atoms, 20 k-points, 5 steps) to 53 s (42 atoms, 16 k-points, 5 steps) on 16 vCPUs (AMD EPYC), summing to 2.6 min.", "r²SCAN single point with band energies, 2 runs (cell with vacuum): 51 s (42 atoms, 25 k-points, bands at 16 k-points) and 60 s (30 atoms, 35 k-points, bands at 26 k-points) on 16 vCPUs (AMD EPYC).", "r²SCAN single point with band energies, 2 runs (3 atoms, bands at 1 k-point): 5 s (6×6×6 k-mesh) and 5 s (7×7×7 k-mesh) on 4 vCPUs (AMD EPYC).", "HSE06 single point (3 atoms, 6×6×6 k-mesh): 8 s on 16 vCPUs (AMD EPYC).", "HSE06 single point, 2 runs (cell with vacuum): 40 s (21 atoms, 12 k-points) and 59 s (30 atoms, 9 k-points) on 16 vCPUs (AMD EPYC).", "Together these used 6.7 vCPU-hours.", "These runs were for 6 cuts of its faces together."]}}